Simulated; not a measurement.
{"material": "amorphous SiO₂/largely crystalline HfO₂ with an oxide layer of B, at 10.9×10¹⁴ cations/cm²", "family": "thinner and thicker dipole layers between amorphous silica and largely crystalline hafnia", "design": {"dopant": "B", "codopant": null, "share": 50, "cations": 12}, "added_cations_1e14_per_cm2": {"B": 10.88}, "method": "Learned potentials made this structure. NEP89 quenched the two films, and PET-MAD relaxed them, and then, with every mass set to 25 u, melted the middle of the stack at 5000 K, held it at 3200 K for 4.5 ps, cooled it to 1400 K in 9 ps and then to 100 K, and relaxed it. r²SCAN at 500 eV (PAW, Γ point, dipole correction) then relaxed it for up to 12 steps, towards 0.12 eV/Å. Atoms tagged 0 stayed where the potentials put them, and those tagged 2 moved as one body. The undoped stacks' and crystalline oxides' values were calculated beforehand in the DFT code, with the same PAW files. A threshold shift is the vacuum step of a blank, which is the same stack with a layer of HfO₂, less this stack's. The blank's layer has as many cations as this one. What HSE06 adds to the blank is taken from a blank with eight. No cell was tested for whether bonds still join the silica to the hafnia.", "check_against_measurements": "At this dose the method failed its check. With La, Al and Y, mean shifts from the blank were 0.37 V off, where predicting no shift gives 0.29, though the three came out in the measured order. From the stack with no layer, which wasn't the check's zero, they were 0.20 V off. The measured values were interpolated or scaled from other doses, and the other elements and quantities are unchecked at this one. No measured shift was compared for B.", "limits": "There is no silicon channel, gate metal or fixed charge, and the layer was put at the interface by hand. The potentials have no explicit long-range electrostatics. PET-MAD's energies favour large dipoles more than r²SCAN's do, so it probably exaggerates differences between layers. The slab's free faces can set its gap. The melt's height is fixed by an assumed volume for each oxide, which the added thickness mostly repeats.", "note": "This is one small glass. Its step scatters from glass to glass by 0.6 to 1.2 V, depending on the layer, so only the mean of many is a prediction. A state's shares are as the DFT code divides it among the atoms, and another division would give other shares.", "zero_of_the_shifts": "The blank only adds HfO₂ to HfO₂, which should shift nothing, yet its vacuum step lies 0.41 ± 0.05 V from that of the stack with no layer, for an unknown cause. So the zero of these shifts is unsure by about that much, and those from the blank were mostly more negative than the measured ones. This layer's mean shift is negative from the blank and positive from the stack with no layer, so the calculation doesn't show which way it moves a threshold.", "threshold_shift_of_all_cells_V": {"mean": -0.184, "standard_error": 0.105, "cells": 127, "mean_from_the_stack_with_no_layer": 0.22}, "r2SCAN": {"vacuum_step_hafnia_less_silica_eV": -1.357, "slab_gap_eV": 3.853, "highest_filled_state_shares": {"Si": 0.0, "O": 0.96, "Hf": 0.04, "B": 0.0}, "lowest_empty_state_shares": {"Si": 0.0, "O": 0.44, "Hf": 0.56, "B": 0.0}, "threshold_shift_V": -0.227, "largest_force_left_eV_per_angstrom": 0.115, "dopants": {"B": {"effective_coordination_number": 2.97, "oxygen_bond_angstrom": 1.371, "share_of_its_oxygens_on_Si": 0.11, "share_of_its_oxygens_on_Hf": 0.56}}, "Si_O_Si_bridges": 47, "oxygens_on_one_Si": 3, "O_O_bonds": 0}, "structure_from_the_learned_potentials": {"cell_angstrom": [10.5, 10.5, 30.0], "elements": "Si Si O O O O O Si O O Si O O O Si O O O Si O O Si Si O O O O Si O O O O Si O Si O Si O Si O O O O O Si O Si Si Si O O Si Si O O O O O O Si O O O O O Si O Si Si O Si O O O O Hf O Hf Hf Hf O O O O O O Hf Hf Hf O O O Hf Hf Hf O O O O O Hf O O O O Hf Hf O O Hf O Hf O O O Hf Hf O O O Hf Hf O O Hf O Hf Hf O Hf O Hf O O O O O O O O O O O O B O B B O B O O O O O O O B O O O B B B O B O O O B B O O B", "tags": "000111010100000011001001000110110001111011011111100000000101101100010110222122122112112112122112112122221111222212121212121111222122111111112222111111111111111111111111111111", "positions_angstrom": [[7.484, 8.54, 6.403], [7.099, 0.85, 6.391], [1.597, 6.34, 6.06], [7.196, 1.86, 18.016], [5.66, 5.144, 12.487], [8.305, 9.923, 11.749], [4.735, 9.194, 9.069], [1.531, 7.917, 11.216], [6.748, 2.186, 5.525], [0.149, 0.626, 11.215], [2.865, 2.581, 6.528], [6.34, 3.605, 7.635], [8.898, 7.745, 6.449], [1.711, 3.65, 6.091], [1.023, 4.974, 6.702], [5.766, 0.5, 7.291], [3.05, 5.176, 13.147], [8.256, 4.874, 12.166], [5.43, 6.338, 6.166], [4.28, 2.982, 5.888], [6.55, 2.931, 11.336], [6.027, 9.98, 8.541], [9.657, 0.68, 8.221], [10.043, 3.036, 11.658], [5.428, 6.012, 7.781], [2.886, 7.628, 8.017], [1.308, 4.886, 8.304], [4.452, 4.406, 13.29], [1.653, 6.546, 10.365], [9.919, 5.189, 6.51], [6.634, 0.066, 9.931], [0.392, 5.32, 12.859], [6.574, 5.019, 8.418], [10.076, 2.051, 9.016], [5.82, 3.424, 6.094], [1.765, 2.571, 10.37], [6.732, 10.204, 11.493], [4.294, 2.868, 12.809], [1.742, 6.073, 13.46], [6.456, 7.503, 5.737], [4.134, 1.313, 10.446], [10.01, 5.156, 10.298], [7.07, 8.876, 7.951], [1.903, 7.529, 12.731], [6.801, 4.533, 11.502], [6.629, 5.116, 10.01], [9.828, 4.635, 11.818], [4.983, 2.418, 11.394], [9.704, 9.866, 10.877], [3.097, 2.569, 8.127], [2.08, 8.963, 5.931], [1.762, 10.338, 6.762], [2.645, 7.499, 6.413], [8.332, 1.097, 7.411], [2.472, 10.2, 8.205], [7.482, 9.965, 5.591], [10.321, 6.966, 8.461], [2.566, 8.892, 10.45], [4.007, 6.961, 5.723], [0.603, 5.874, 9.372], [5.81, 0.86, 12.361], [2.395, 1.121, 6.007], [9.389, 9.986, 9.288], [4.242, 3.639, 10.363], [0.201, 0.15, 7.091], [9.241, 6.435, 7.34], [7.943, 5.784, 8.031], [0.248, 2.101, 10.542], [3.154, 8.936, 8.939], [0.014, 8.513, 11.202], [3.242, 2.538, 9.725], [5.884, 4.93, 5.439], [5.557, 4.171, 22.545], [5.56, 7.672, 22.538], [8.085, 0.678, 22.739], [5.664, 7.75, 20.398], [8.082, 7.676, 22.736], [4.301, 0.672, 24.122], [0.531, 7.694, 20.336], [9.55, 4.174, 24.134], [2.831, 7.668, 22.729], [7.865, 9.568, 18.015], [9.365, 6.665, 20.109], [0.31, 0.684, 22.541], [9.561, 8.293, 14.474], [1.435, 5.891, 20.849], [4.302, 4.17, 24.128], [1.713, 4.044, 19.894], [0.806, 0.873, 16.328], [5.591, 2.424, 24.502], [7.627, 4.334, 19.169], [0.306, 4.172, 22.551], [9.551, 7.675, 24.123], [8.948, 2.904, 18.153], [8.882, 4.928, 20.678], [3.151, 2.418, 24.557], [9.767, 9.488, 20.179], [4.973, 4.312, 14.83], [0.342, 9.426, 24.485], [4.307, 8.747, 19.447], [1.719, 9.422, 23.018], [0.308, 7.67, 22.54], [2.835, 0.675, 22.732], [3.152, 9.42, 24.543], [5.236, 4.942, 18.5], [0.852, 0.571, 20.152], [2.047, 6.296, 17.005], [6.869, 9.368, 20.867], [8.401, 5.93, 24.556], [9.554, 0.676, 24.126], [5.561, 0.682, 22.543], [1.715, 2.422, 23.031], [6.779, 7.266, 18.855], [5.59, 9.423, 24.49], [3.0, 0.756, 19.439], [6.967, 5.924, 23.027], [6.89, 5.836, 17.639], [8.082, 4.175, 22.748], [3.412, 4.076, 16.572], [3.152, 5.925, 24.554], [8.118, 10.443, 19.729], [6.969, 9.426, 23.026], [1.698, 9.346, 20.824], [2.881, 5.412, 18.676], [5.802, 4.015, 20.446], [10.213, 4.0, 19.485], [4.299, 7.669, 24.117], [1.714, 5.919, 23.03], [8.403, 9.425, 24.554], [2.918, 9.357, 18.216], [0.341, 5.926, 24.502], [6.967, 2.426, 23.033], [6.944, 5.745, 21.019], [5.072, 8.724, 15.487], [9.91, 2.177, 16.635], [1.086, 10.481, 18.116], [3.685, 7.574, 17.024], [8.386, 7.742, 16.523], [6.945, 2.54, 20.936], [9.367, 6.064, 15.205], [8.403, 2.424, 24.561], [5.59, 5.923, 24.494], [0.343, 2.422, 24.505], [2.831, 4.171, 22.745], [5.183, 10.257, 13.044], [0.256, 5.416, 17.043], [9.078, 7.364, 15.346], [8.48, 9.077, 16.952], [1.456, 2.366, 20.909], [4.648, 3.746, 15.995], [1.484, 7.788, 18.381], [0.465, 10.274, 14.669], [5.722, 6.594, 16.258], [2.239, 2.151, 15.961], [9.316, 9.892, 16.21], [1.829, 3.098, 18.095], [3.958, 2.982, 20.005], [3.919, 1.754, 19.326], [1.792, 6.384, 15.052], [4.419, 5.967, 20.396], [4.91, 1.498, 18.381], [9.949, 9.49, 15.014], [4.846, 7.617, 16.256], [2.475, 3.078, 16.904], [8.517, 4.674, 16.892], [4.155, 9.742, 15.299], [5.771, 9.165, 12.406], [4.324, 10.409, 14.082], [3.242, 10.059, 16.275], [4.148, 5.529, 19.144], [5.901, 2.121, 17.67], [9.506, 1.449, 19.51], [5.61, 2.963, 16.611], [9.593, 5.346, 16.373]]}, "structure_after_r2SCAN": {"cell_angstrom": [10.5, 10.5, 30.0], "elements": "Si Si O O O O O Si O O Si O O O Si O O O Si O O Si Si O O O O Si O O O O Si O Si O Si O Si O O O O O Si O Si Si Si O O Si Si O O O O O O Si O O O O O Si O Si Si O Si O O O O Hf O Hf Hf Hf O O O O O O Hf Hf Hf O O O Hf Hf Hf O O O O O Hf O O O O Hf Hf O O Hf O Hf O O O Hf Hf O O O Hf Hf O O Hf O Hf Hf O Hf O Hf O O O O O O O O O O O O B O B B O B O O O O O O O B O O O B B B O B O O O B B O O B", "tags": "000111010100000011001001000110110001111011011111100000000101101100010110222122122112112112122112112122221111222212121212121111222122111111112222111111111111111111111111111111", "positions_angstrom": [[7.484, 8.54, 6.403], [7.099, 0.85, 6.391], [1.597, 6.34, 6.06], [7.004, 1.481, 17.686], [5.646, 5.039, 12.483], [8.33, 9.92, 11.753], [4.735, 9.194, 9.069], [1.526, 7.894, 11.192], [6.748, 2.186, 5.525], [0.19, 0.597, 11.194], [2.865, 2.581, 6.528], [6.34, 3.605, 7.635], [8.898, 7.745, 6.449], [1.711, 3.65, 6.091], [1.023, 4.974, 6.702], [5.766, 0.5, 7.291], [3.026, 5.099, 13.005], [8.232, 4.81, 12.126], [5.43, 6.338, 6.166], [4.28, 2.982, 5.888], [6.547, 2.848, 11.312], [6.027, 9.98, 8.541], [9.657, 0.68, 8.221], [10.023, 2.986, 11.629], [5.428, 6.012, 7.781], [2.886, 7.628, 8.017], [1.308, 4.886, 8.304], [4.401, 4.306, 13.222], [1.628, 6.51, 10.365], [9.919, 5.189, 6.51], [6.652, 0.053, 9.928], [0.375, 5.282, 12.72], [6.574, 5.019, 8.418], [10.076, 2.051, 9.016], [5.82, 3.424, 6.094], [1.778, 2.568, 10.375], [6.756, 10.159, 11.479], [4.262, 2.762, 12.764], [1.722, 5.995, 13.314], [6.456, 7.503, 5.737], [4.122, 1.26, 10.402], [9.967, 5.097, 10.223], [7.07, 8.876, 7.951], [1.924, 7.489, 12.693], [6.782, 4.455, 11.48], [6.61, 5.072, 10.008], [9.789, 4.581, 11.741], [4.978, 2.334, 11.361], [9.723, 9.854, 10.868], [3.097, 2.569, 8.127], [2.08, 8.963, 5.931], [1.762, 10.338, 6.762], [2.645, 7.499, 6.413], [8.332, 1.097, 7.411], [2.472, 10.2, 8.205], [7.482, 9.965, 5.591], [10.321, 6.966, 8.461], [2.563, 8.872, 10.444], [4.007, 6.961, 5.723], [0.582, 5.857, 9.361], [5.791, 0.779, 12.338], [2.395, 1.121, 6.007], [9.389, 9.986, 9.286], [4.26, 3.59, 10.359], [0.201, 0.15, 7.091], [9.241, 6.435, 7.34], [7.943, 5.784, 8.031], [0.268, 2.074, 10.527], [3.154, 8.936, 8.939], [0.012, 8.488, 11.182], [3.246, 2.512, 9.714], [5.884, 4.93, 5.439], [5.325, 3.78, 22.261], [5.327, 7.281, 22.255], [7.852, 0.287, 22.455], [5.491, 7.356, 20.123], [7.849, 7.285, 22.452], [4.068, 0.28, 23.838], [0.301, 7.311, 20.067], [9.318, 3.783, 23.85], [2.598, 7.277, 22.446], [7.703, 9.191, 17.699], [9.155, 6.252, 19.82], [0.078, 0.293, 22.257], [9.444, 7.877, 14.185], [1.208, 5.507, 20.577], [4.07, 3.778, 23.844], [1.507, 3.65, 19.638], [0.643, 0.466, 16.033], [5.358, 2.033, 24.218], [7.422, 3.934, 18.89], [0.074, 3.781, 22.267], [9.318, 7.284, 23.839], [8.761, 2.511, 17.864], [8.675, 4.525, 20.403], [2.919, 2.026, 24.273], [9.545, 9.096, 19.901], [4.84, 4.183, 14.78], [0.11, 9.035, 24.201], [4.12, 8.366, 19.218], [1.486, 9.031, 22.734], [0.076, 7.279, 22.257], [2.602, 0.284, 22.448], [2.919, 9.028, 24.259], [5.034, 4.609, 18.208], [0.626, 0.193, 19.868], [1.872, 5.942, 16.812], [6.674, 8.98, 20.582], [8.168, 5.539, 24.272], [9.322, 0.285, 23.842], [5.329, 0.291, 22.259], [1.482, 2.031, 22.747], [6.622, 6.885, 18.591], [5.358, 9.032, 24.206], [2.796, 0.378, 19.172], [6.734, 5.533, 22.744], [6.724, 5.468, 17.375], [7.85, 3.784, 22.464], [3.147, 3.744, 16.323], [2.92, 5.534, 24.27], [7.909, 10.051, 19.431], [6.737, 9.035, 22.742], [1.478, 8.965, 20.538], [2.679, 5.022, 18.458], [5.599, 3.63, 20.156], [10.004, 3.606, 19.209], [4.067, 7.278, 23.834], [1.482, 5.528, 22.746], [8.171, 9.034, 24.27], [2.721, 8.985, 18.004], [0.109, 5.535, 24.218], [6.734, 2.035, 22.749], [6.737, 5.352, 20.739], [4.903, 8.457, 15.313], [9.748, 1.756, 16.379], [0.877, 10.1, 17.839], [3.522, 7.244, 16.828], [8.285, 7.346, 16.252], [6.721, 2.146, 20.651], [9.232, 5.654, 14.941], [8.17, 2.033, 24.278], [5.358, 5.532, 24.21], [0.11, 2.03, 24.221], [2.599, 3.78, 22.461], [5.169, 10.14, 12.98], [0.121, 4.984, 16.764], [8.962, 6.958, 15.07], [8.347, 8.689, 16.654], [1.234, 1.971, 20.637], [4.422, 3.462, 15.832], [1.274, 7.414, 18.146], [0.3, 9.9, 14.332], [5.588, 6.346, 16.052], [2.023, 1.81, 15.681], [9.185, 9.492, 15.906], [1.614, 2.695, 17.847], [3.73, 2.613, 19.729], [3.717, 1.374, 19.076], [1.669, 6.231, 14.902], [4.231, 5.588, 20.142], [4.755, 1.106, 18.189], [9.814, 9.089, 14.704], [4.68, 7.335, 16.065], [2.234, 2.717, 16.646], [8.362, 4.281, 16.626], [4.012, 9.491, 15.131], [5.812, 9.078, 12.348], [4.262, 10.244, 13.976], [3.042, 9.755, 16.069], [3.954, 5.164, 18.89], [5.692, 1.734, 17.415], [9.286, 1.062, 19.241], [5.336, 2.592, 16.394], [9.448, 4.932, 16.103]]}, "run_times": ["melt and quench of 2 cells with the learned potential PET-MAD, 64 runs (174 atoms): 2,327 to 4,877 s each on 4 vCPUs (AMD EPYC, Intel Xeon).", "r²SCAN relaxation, 128 runs (174 atoms): 106 to 581 s each on 16 vCPUs (AMD EPYC, Intel Xeon).", "HSE06 single point, 4 runs (174 atoms): 406 to 969 s each on 16 vCPUs (AMD EPYC, Intel Xeon)."]}